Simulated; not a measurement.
{"formula": "RbK2Ag3Bi2", "space_group": "R-3m", "property": "relaxed structure and formation energy", "method": {"name": "r²SCAN+rVV10", "program": "our DFT code"}, "notes": ["A learned potential took the relaxation's first steps, and DFT finished it. No distortion of lower symmetry was looked for, except any that an order of spins or orbitals brings, so the crystal may be unstable against one.", "The values with spin–orbit coupling rest on a further run, with no atom moved. All the others leave it out. In our tests on six compounds, our DFT code and VASP differed by 0.01 eV per atom on average in the coupling's effect on the formation energy.", "The hull is built from a list of measured and predicted phases of these elements, in the same method. Most of those were relaxed by a learned potential and then loosely by DFT, which in a few left the potential's cell as it was.", "In our tests the cohesive energies of 22 transition metals missed by 0.4 eV per atom on average, and a compound carries its elements' errors in proportion.", "Without spin–orbit coupling, which lowers free atoms of Tl, Pb, Bi and Po, the cohesive energy is too high.", "The formation energy is relative to bcc Rb, bcc K, fcc Ag and rhombohedral Bi.", "Our list of phases has no other structure of this formula, so none was compared.", "The gap in r²SCAN+rVV10 is typically 20 to 30% too narrow, by our tests.", "With spin–orbit coupling a gap in r²SCAN+rVV10 is usually too narrow, so it needn't be nearer the real one than the gap without."], "values": {"formation_energy_eV_per_atom": -0.322, "energy_above_hull_meV_per_atom": 0, "cohesive_energy_eV_per_atom": 2.48, "band_gap_eV": 1.22, "gap_is_direct": true, "least_direct_gap_eV": 1.22, "density_g_per_cm3": 5.92, "volume_Å3_per_atom": 31.74, "magnetic_order": "none", "formation_energy_with_spin_orbit_eV_per_atom": -0.31, "band_gap_with_spin_orbit_eV": 0.89, "least_direct_gap_with_spin_orbit_eV": 0.89, "dimensions_of_bonding": 3, "is_polar": false, "nearest_neighbours_Å": {"Ag–Bi": 2.8, "K–Bi": 3.57, "Rb–Bi": 3.94}, "neighbours": {"Rb": "6 Bi at 3.94 Å, 6 K at 4.05 Å and 6 Ag at 4.24 Å", "K": "4 Bi (3 at 3.57 and 1 at 3.60 Å), 6 Ag at 3.64 Å, 1 K at 3.86 Å and 3 Rb at 4.05 Å", "Ag": "2 Bi at 2.80 Å (180° apart), 4 Ag at 3.09 Å, 4 K at 3.64 Å and 2 Rb at 4.24 Å", "Bi": "3 Ag at 2.80 Å, 4 K (3 at 3.57 and 1 at 3.60 Å) and 3 Rb at 3.94 Å"}, "lowest_mixture_of_other_formulas": [{"formula": "K2AgBi", "space_group": "Cmcm", "share_of_atoms": 0.5, "formation_energy_eV_per_atom": -0.397, "structure_is_from": "the Materials Project"}, {"formula": "RbBi", "space_group": "P2_1/c", "share_of_atoms": 0.25, "formation_energy_eV_per_atom": -0.483, "structure_is_from": "the Materials Project"}, {"formula": "Ag", "share_of_atoms": 0.25}], "energy_above_that_mixture_meV_per_atom": -3}, "structure": {"cell": {"a": 6.173, "c": 23.08}, "sites": [["Rb", "3a", 0, 0, 0], ["K", "6c", 0, 0, 0.4163], ["Ag", "9d", 0.5, 0, 0.5], ["Bi", "6c", 0, 0, 0.2601]], "relaxed_in": "r²SCAN+rVV10", "before_relaxation": {"source": "a calculated one from the Open Quantum Materials Database", "space_group": "R-3m", "cell": {"a": 6.344, "c": 23.42}, "sites": [["Rb", "3a", 0, 0, 0], ["K", "6c", 0, 0, 0.4159], ["Ag", "9d", 0.5, 0, 0.5], ["Bi", "6c", 0, 0, 0.2591]]}}, "notes_on_the_results": {"notes": ["The relaxed crystal is itself among the listed phases, one from OQMD.", "No moments survive from a start with parallel spins.", "The band gap is direct, at the zone-boundary point k = (0, 0, 1.5). Here k is in the reciprocal axes of the conventional cell."], "on_the_method": {"known_error": "On compounds with a large volume per atom in our tests, it missed measured formation enthalpies by 0.06 eV per atom and volumes by 1.7% on average. Its competing phases and elements may have used any of our builds. Put on one zero, their energies agreed within 0.13 meV per atom in nine of ten, but about one magnetic run in fifty ended in another state."}}, "run_times": {"relaxation_and_ground_state": ["The learned potential PET-MAD, first guess at the structure, which DFT may not use (8 atoms): 13 s on 4 vCPUs (AMD EPYC).", "Our DFT code, r²SCAN+rVV10 single point, 3 runs (8 atoms): from 7 s (25 k-points) to 16 s (196 k-points) on 4 vCPUs (AMD EPYC), summing to 36 s.", "Our DFT code, r²SCAN+rVV10 relaxation (8 atoms, 49 k-points, 5 steps): 30 s on 4 vCPUs (AMD EPYC).", "Our DFT code, r²SCAN+rVV10 single point with band energies, 2 runs (8 atoms, 49 k-points): 14 s (bands at 20 k-points) and 20 s (bands at 48 k-points) on 4 vCPUs (AMD EPYC).", "Our DFT code, r²SCAN+rVV10+SOC single point with band energies, 2 runs (8 atoms, 25 k-points): 6 s (bands at 9 k-points) and 12 s (with a search for the band edges over many further k-points) on 16 vCPUs (AMD EPYC).", "Together these used 12 vCPU-minutes."]}}